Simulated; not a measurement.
{"formula": "Rb2Se2", "space_group": "P-62m", "property": "point defect", "of": {"defect": "I on Se's site", "site_is_one_of": [["Se", "2e", 0, 0, 0.3045], ["Se", "4h", "1/3", "2/3", 0.1969]]}, "method": {"name": "HSE06 supercell at one k-point, with the atoms held where r²SCAN+rVV10 left them after a search in PBEsol, and corrected for its size", "program": "VASP 6.6.1, with our DFT code for the band gap and the permittivities, and pydefect 0.10.1 for the correction", "known_error": "Twenty donors' levels were 0.13 eV from measured ones on average, but the eight deeper than 0.1 eV were 0.3 off and the worst 1.2; it binds localised holes less deeply than our study in r²SCAN, by up to 2 eV in the widest gaps."}, "notes": ["Charges from +1 to −1 were calculated, in a supercell of 48 atoms whose images lie 11.1 Å apart. There, at one mean-value k-point, away from Γ, VASP relaxed twelve defect structures with PBEsol, and then, with r²SCAN+rVV10, the best at each charge that the defect held. A relaxation stops, often at its first step in the second functional, once it is predicted to gain under 4 meV more in the first or 8 meV in the second, and that gain is counted. One that runs out of steps may have up to 50 meV left. The size correction (after Kumagai and Oba) uses a static permittivity of 4.7 to 6.8 by axis.", "Only the nearest neighbours are listed, so longer bonds may be left out.", "The remaining notes are on the crystal's structure and ground state.", "A real form can lie above another if it is made at high pressure or temperature. DFT can also misrank two forms, as r²SCAN puts rutile above anatase, and hcp Co above bcc.", "The gap in r²SCAN+rVV10 is typically 20 to 30% too narrow, by our tests."], "caution": "Some of these results are doubtful; see the notes after them.", "values": {"host_band_gap_eV": 1.87, "stable_charges": [1, 0, -1], "further_charges_may_be_stable": true, "transition_levels": [{"charges": "+1/0", "above_valence_band_eV": 0.65, "below_conduction_band_eV": 1.22}, {"charges": "0/-1", "above_valence_band_eV": 0.77, "below_conduction_band_eV": 1.11}]}, "structure": {"cell": {"a": 9.272, "c": 6.145}, "sites": [["Rb", "3f", 0.3134, 0, 0], ["Rb", "3g", 0.6479, 0, 0.5], ["Se", "2e", 0, 0, 0.3045], ["Se", "4h", "1/3", "2/3", 0.1969]], "relaxed_in": "r²SCAN+rVV10", "starting_structure": "a calculated one from the Materials Project"}, "ground_state": {"method": "r²SCAN+rVV10", "program": "our DFT code", "energy_above_hull_meV_per_atom": 14, "magnetic_order": "none"}, "notes_on_the_results": {"notes": ["VASP then ran HSE06 on three of the defect's structures and on the perfect cell, with the atoms held. Those are the states that were stable in r²SCAN or might become so, and the hybrid hasn't tested any other charge. The valence-band top is the perfect cell's highest level, moved by r²SCAN's step from its k-point to the true top, and the gap of 1.9 eV is HSE06's by our DFT code.", "As the Fermi level rises through the gap, the defect's charge goes from +1 to 0, then −1. (+1/0) lies 0.65 eV above the valence-band top and 1.22 eV below the conduction-band bottom. (0/−1) lies 0.77 eV above the valence-band top and 1.11 eV below the conduction-band bottom.", "Counting from the valence-band top, the study from r²SCAN+rVV10's energies, in the same gap, has (0/−1) at 1.08 eV. That study's energy at a charge of 0 isn't plain r²SCAN's, whose self-interaction tends to spread a carrier. The trapped hole's energy is taken from its orbital, as calculated in the same structure without that carrier.", "At a charge of +1, it has 6 Rb at 3.50 to 3.60 Å and 2 Se at 3.60 to 3.73 Å, where Se had 2 Se at 2.42 to 3.73 Å and 6 Rb at 3.41 to 3.54 Å, and 2 Se atoms have moved 0.9 to 1.2 Å off their sites. At a charge of 0, with one unpaired electron and 91% of the atoms' spin on three Se, it has 2 Se at 3.49 Å and 6 Rb at 3.54 Å, where Se had 1 Se at 2.42 Å and 6 Rb at 3.41 to 3.54 Å, and lies 0.3 Å off the site, and 2 Se atoms have moved 0.7 to 0.8 Å away from the defect's site. At a charge of −1, it has 2 Se at 3.46 Å and 6 Rb at 3.53 to 3.56 Å, where Se had 1 Se at 2.42 Å and 6 Rb at 3.41 to 3.54 Å, and lies 0.3 Å off the site, and 2 Se atoms have moved 0.6 to 0.7 Å away from the defect's site.", "With self-interaction taken out, the study in r²SCAN traps a hole 1.08 eV from the valence-band top, at a charge of 0. Methods can differ by half an eV or more on such a carrier, even on one structure.", "It didn't settle on every site, so a lower one may have been missed.", "No starting structure put a second hole into the first one's distortion, so a state with two may lie lower than any here, which would deepen its level or add one.", "The charge 0 is stable by only 0.06 eV, which is within this method's error, so it may not be stable at all. In the study in r²SCAN, the last hole at a charge of +1 is bound hardly more deeply, if at all, than one that traps itself in the perfect crystal, which gains 0.23 eV with its self-interaction avoided. So it may belong or pass to the host, and that charge may not be stable.", "The remaining notes are on the crystal's structure and ground state.", "The crystal lies 14 meV per atom above another structure of this formula, one built by analogy with a form of RbTe, in space group Pbam."]}, "run_times": {"this_property": ["Our DFT code, r²SCAN single point, 2 runs (12 atoms): 17 s (36 k-points) and 27 s (96 k-points) on 4 vCPUs (AMD EPYC).", "Our DFT code, r²SCAN single point with band energies (12 atoms, 36 k-points, bands at 44 k-points): 20 s on 16 vCPUs (AMD EPYC).", "Our DFT code, r²SCAN single point with band energies, 2 runs (12 atoms, 36 k-points): 22 s (bands at 6 k-points) and 25 s (bands at 12 k-points) on 4 vCPUs (AMD EPYC).", "Our DFT code, HSE06 single point with band energies (12 atoms, 45 k-points, bands at 1 k-point): 81 s on 16 vCPUs (AMD EPYC).", "Our DFT code, r²SCAN single point with band energies (12 atoms, 80 k-points, bands at 4 k-points): 17 s on 4 vCPUs (AMD EPYC).", "Our DFT code, r²SCAN DFPT Γ-point phonons, permittivity and Born charges with their ground state (12 atoms, 45 k-points, further k-points of its own for the field's response): 79 s on 16 vCPUs (AMD EPYC).", "pydefect, finite-size charge corrections, 29 runs: 2 to 4 s each on 4 vCPUs (AMD EPYC), summing to 82 s.", "Its runs, timed or not, include those on the perfect crystal, and the semilocal search for the defect's structures."]}}